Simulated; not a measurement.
{"formula": "Cu2ZnO4", "space_group": "I4_1/a", "property": "band gap under pressure", "method": {"name": "r²SCAN, from cells of slightly less and more volume with the shape and atoms relaxed, at 0 K", "program": "dft", "known_error": "In our tests of r²SCAN on nine mostly stiff crystals without moments, the gap's dE/d ln V was on average 1.0 eV from the measured one and its dE/dP 7 meV per GPa, though a soft crystal's error per GPa can be many times that."}, "notes": ["The remaining notes are on the crystal's structure and ground state.", "The gap of an oxide of Zn, Cd, In or tetravalent Sn in r²SCAN is often half the real one."], "caution": "Some of these results are doubtful; see the notes after them.", "structure": {"origin_choice": 2, "cell": {"a": 5.338, "c": 9.486}, "sites": [["Cu", "8c", 0, 0, 0], ["Zn", "4b", 0, 0.25, 0.625], ["O", "16f", 0.1661, 0.0462, 0.8327]], "relaxed_in": "r²SCAN", "starting_structure": "a calculated one from the Materials Project"}, "values": {"gap_slope_with_pressure_meV_per_GPa": -3.1, "gap_slope_with_log_volume_eV": 0.45, "least_direct_gap_slope_with_log_volume_eV": 0.33, "hydrostatic_bulk_modulus_GPa": 147}, "ground_state": {"method": "r²SCAN", "program": "dft", "energy_above_hull_meV_per_atom": 71, "band_gap_eV": 0.9, "magnetic_order": "none"}, "notes_on_the_results": {"notes": ["With 2% less and more volume (steps of 0.02 in ln V), and the shape and atoms relaxed, the pressure changes by +3.10 and −2.78 GPa, which is a bulk modulus of 147 GPa. Each 1% of volume changes a by 0.32% and c by 0.36%.", "The r²SCAN gap changes by −7 meV when squeezed and by +11 meV when stretched, so dE/d ln V is 0.45 eV and dE/dP is −3.1 meV per GPa.", "The least direct gap changes by −7 meV when squeezed and by +6 meV when stretched, so its dE/d ln V is 0.33 eV and its dE/dP is −2.2 meV per GPa.", "A slope of under 1 eV in the volume is within the method's error, so even its sign is unsure.", "The remaining notes are on the crystal's structure and ground state.", "The crystal lies 71 meV per atom above another structure of this formula, one from the Materials Project in space group Fd-3m."]}, "run_times": {"this_property": ["r²SCAN relaxation in a fixed cell, 5 runs (14 atoms, 300 k-points): from 5 s (3 steps) to 17 s (4 steps) on 16 vCPUs, summing to 53 s.", "r²SCAN single point with band energies, 3 runs (14 atoms, 6×6×6 k-mesh, bands at 28 k-points): 12 to 13 s each on 4 vCPUs (AMD EPYC), summing to 38 s.", "Together these used 17 vCPU-minutes."]}}